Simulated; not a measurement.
{"title": "NH₂(g) + H* → NH₃(g), at a surface N atom on H-covered InN(000-1)", "sort": "abstraction by a radical", "process": "epitaxy on InN from the vapour, or its doping, pretreatment or contamination", "equation": "NH₂(g) + H* → NH₃(g)", "surface": "H-covered InN(000-1): the face that ends in N. Three top atoms in four bear H. The site is a surface N atom. In the equation, * marks a group on the surface.", "molecules": ["the amino radical"], "series": [{"series": "abstraction by a radical, as the crystal changes (reaction: NH₂(g) + H* → NH₃(g); face: (000-1); cover of the other sites: H)", "what_changes": "the crystal", "here": "InN, at a surface N atom, with one top atom in four uncovered"}, {"series": "abstraction by a radical, as the reaction changes (crystal: InN; face: (000-1); cover of the other sites: H; at a surface N atom, with one top atom in four uncovered)", "what_changes": "the reaction", "here": "NH₂(g) + H* → NH₃(g)"}, {"series": "abstraction by a radical, as the face changes (reaction: NH₂(g) + H* → NH₃(g); crystal: InN; cover of the other sites: H)", "what_changes": "the face", "here": "(000-1), at a surface N atom, with one top atom in four uncovered"}], "method": {"slab": "The slab has 8 atomic layers, and was built at the bulk's r²SCAN+rVV10 lattice constants. Its lowest two layers are held, as is the underside's ending of H on three dangling bonds in four and NH₃ on the fourth. The top's reconstruction and cover were chosen, and weren't tested against others. For this record DFT relaxed all but the 45 held atoms of the slab's 126 (In₄₈N₅₁H₂₇), in a periodic cell of 12.25 by 12.25 Å at 120° (1.30 nm²) that is 27.5 Å high.", "dft": "Plane-wave PAW DFT in our DFT code, with a cutoff of 510 eV (around which the plane waves fade out), a 2×2 mesh of k-points shifted from Γ by 0.5 and 0.5 of a step, Gaussian smearing of 0.02 eV and a dipole correction. Each gas is one molecule in a box, at the same cutoff. Structures were converged on r²SCAN+rVV10's own forces, to 0.03 eV/Å unless a doubt says otherwise, by our optimiser, in which a learned potential only chooses the next point. Each energy is then a single point with a search for lower electronic states, magnetic ones included. The values in HSE06-D3(BJ), rev-vdW-DF2 and RPBE are such single points on r²SCAN+rVV10's structures, and not those methods' own minima or saddles. RPBE has no dispersion term, so can put a state that dispersion binds, as it does a large adsorbed molecule, far too high.", "search": "Paths were searched with the potential PET-MAD (PET-MAD-S 1.6, learned from r²SCAN without spin), with D3(BJ) added. From 1 choice of reacting atoms it relaxed 110 poses with the bonds half made, tried to climb from 16 of them to saddles, and drove the bonds from 10 other starts, and found 20 paths, repeats included. 3 of the lowest paths were then tried in DFT. The record gives one that runs downhill from the gas if there is one, and otherwise the lowest, preferring those without side reactions. Each saddle has a negative curvature in DFT, and was followed down on both sides. A lower path, or another reaction altogether, may exist. Any barrier between the gas and the path's start wasn't searched for in DFT.", "zero_point_terms": "They are harmonic, from the vibrations of 8 atoms at and around the reacting bonds, with all the others held. Each is for r²SCAN+rVV10's own states, and needn't suit a method whose value is between others.", "warnings": "The optimiser's points go through the program's interface for dynamics, which can warn of a trajectory's energy whenever the search jumps to an unrelated structure. A real change of electronic state at a given structure shows against its single point, and is then listed as a doubt."}, "known_errors": ["This sort of step missed our check against measurements. Against 3 measured activation energies for an H atom to take hydrogen from silicon or diamond, with zero-point terms added and the lowest of our mechanisms for each, r²SCAN+rVV10 was off by 0.15 eV on average (131% of their mean size), and too low in each. Most of that error is diamond's, as silicon has almost no barrier.", "In 94 random steps of this kind, a second search with two to four times the tries found a path more than 0.1 eV lower, or one with no barrier, in 6, where barriers averaged 1.0 eV. Six slower ones hadn't ended, and neither search can find a mechanism that wasn't among its routes.", "On our structures, mostly of non-metals, VASP's single points repeated 133 of r²SCAN+rVV10's barriers to 0.008 eV on average (1% of their mean size), and 159 reaction energies to 0.012 eV (1%). A finer k-mesh moved such values by under 0.01 eV on average (under 1%), and by 0.17 eV at most.", "Energies are electronic ones, extrapolated to no smearing, with no zero-point, thermal or entropy terms and no spin–orbit coupling. They hold for this slab and coverage, and the slab's size wasn't varied for this case."], "doubts": ["Some of these results are doubtful; see the notes after them."], "reacting_bonds": {"site_and_mechanism": "the radical bonds to the H atom", "bonds_to_form": ["N127–H125"], "bonds_to_break": ["N6–H125"]}, "outcome": "One saddle was found on the path.", "values": [{"quantity": "barrier", "definition": "The energy of the saddle less that of the adsorbed complex. The path itself starts 0.22 eV above the latter, and no barrier between those two was calculated.", "eV": {"r²SCAN+rVV10": 0.59, "HSE06-D3(BJ)": 0.61, "rev-vdW-DF2": 0.48, "RPBE": 0.36}, "agreement": "The slab's 3 methods with dispersion span 0.13 eV, or 22% of r²SCAN+rVV10's value.", "zero_point_term_to_add_eV": {"r²SCAN+rVV10": -0.14}}, {"quantity": "saddle's energy from the gas", "definition": "The energy of the saddle less that of the reactants apart. It's negative where the saddle lies below the gas's level.", "eV": {"r²SCAN+rVV10": -0.09, "HSE06-D3(BJ)": 0.03, "rev-vdW-DF2": -0.25, "RPBE": 0.12}, "agreement": "The slab's 3 methods with dispersion lie on both sides of zero, and span 0.28 eV. RPBE, without dispersion, has the opposite sign to r²SCAN+rVV10.", "zero_point_term_to_add_eV": {"r²SCAN+rVV10": -0.02}}, {"quantity": "reverse barrier", "definition": "The energy of the saddle less that of the path's end.", "eV": {"r²SCAN+rVV10": 0.47, "HSE06-D3(BJ)": 0.56, "rev-vdW-DF2": 0.41, "RPBE": 0.45}, "agreement": "The slab's 3 methods with dispersion span 0.15 eV, or 32% of r²SCAN+rVV10's value.", "zero_point_term_to_add_eV": {"r²SCAN+rVV10": -0.18}}, {"quantity": "adsorption energy", "definition": "The energy of the adsorbed complex less that of the reactants apart. It's negative where the gas binds, before it reacts. Only places near the reacting sites were searched.", "eV": {"r²SCAN+rVV10": -0.68, "HSE06-D3(BJ)": -0.59, "rev-vdW-DF2": -0.73, "RPBE": -0.24}, "agreement": "The slab's 3 methods with dispersion agree on the sign, and span 0.14 eV, or 21% of r²SCAN+rVV10's value. RPBE, without dispersion, has the same sign as r²SCAN+rVV10.", "zero_point_term_to_add_eV": {"r²SCAN+rVV10": 0.13}}, {"quantity": "reaction energy", "definition": "The energy of the products apart less that of the reactants apart. It's negative where the step releases energy. The surface after was relaxed from this path's end, and may not be in its lowest form.", "eV": {"r²SCAN+rVV10": -0.11, "HSE06-D3(BJ)": -0.07, "rev-vdW-DF2": -0.24, "RPBE": -0.23}, "agreement": "The slab's 3 methods with dispersion agree on the sign, and span 0.17 eV, or 155% of r²SCAN+rVV10's value. RPBE, without dispersion, has the same sign as r²SCAN+rVV10.", "zero_point_term_to_add_eV": {"r²SCAN+rVV10": 0.1}}, {"quantity": "reaction energy before anything leaves", "definition": "The energy of the path's end less that of the reactants apart.", "eV": {"r²SCAN+rVV10": -0.56, "HSE06-D3(BJ)": -0.53, "rev-vdW-DF2": -0.66, "RPBE": -0.33}, "agreement": "The slab's 3 methods with dispersion agree on the sign, and span 0.13 eV, or 23% of r²SCAN+rVV10's value. RPBE, without dispersion, has the same sign as r²SCAN+rVV10.", "zero_point_term_to_add_eV": {"r²SCAN+rVV10": 0.16}}, {"quantity": "desorption energy of what leaves", "definition": "The energy of the products apart less that of the path's end. It includes the surface's relaxation afterwards, and no barrier to it was searched for.", "eV": {"r²SCAN+rVV10": 0.45, "HSE06-D3(BJ)": 0.46, "rev-vdW-DF2": 0.41, "RPBE": 0.1}, "agreement": "The slab's 3 methods with dispersion agree on the sign, and span 0.05 eV, or 11% of r²SCAN+rVV10's value. RPBE, without dispersion, has the same sign as r²SCAN+rVV10.", "zero_point_term_to_add_eV": {"r²SCAN+rVV10": -0.06}}], "rate_constants": {"about": "log₁₀ of rates in s⁻¹ over one saddle at one site, by harmonic transition-state theory. Each takes its method's energies, and r²SCAN+rVV10's quantum vibrations of the atoms that the zero-point terms cover, with those under 50 cm⁻¹ raised to that. The spread is that of the methods with dispersion. It isn't the whole error, since tunnelling, other paths, anharmonic motion and the other atoms' entropy are left out. None is given where a barrier is too low for the theory, or from a molecule that the method binds by under 3kT. They haven't been checked against measurements, and aren't rates of growth or etching.", "tables": [{"of": "From the gas over the saddle. It's for a free site and an ideal gas at 1 Torr, and holds while adsorbed molecules mostly desorb again. None is given where they would mostly fill the site.", "rates": [{"celsius": 400, "log10_per_second": {"r²SCAN+rVV10": 4.0, "HSE06-D3(BJ)": 3.1, "rev-vdW-DF2": null, "RPBE": 2.5}}, {"celsius": 550, "log10_per_second": {"r²SCAN+rVV10": 4.0, "HSE06-D3(BJ)": 3.2, "rev-vdW-DF2": 4.9, "RPBE": 2.7}, "spread_in_decades": 1.7}, {"celsius": 700, "log10_per_second": {"r²SCAN+rVV10": 3.9, "HSE06-D3(BJ)": 3.3, "rev-vdW-DF2": 4.8, "RPBE": 2.9}, "spread_in_decades": 1.5}]}, {"of": "From the adsorbed complex over the saddle. The molecule can desorb instead, so this doesn't rank gases by how readily they react.", "rates": [{"celsius": 400, "log10_per_second": {"r²SCAN+rVV10": 9.9, "HSE06-D3(BJ)": 9.8, "rev-vdW-DF2": 10.8, "RPBE": null}, "spread_in_decades": 1.0}, {"celsius": 550, "log10_per_second": {"r²SCAN+rVV10": 10.6, "HSE06-D3(BJ)": 10.4, "rev-vdW-DF2": 11.3, "RPBE": null}, "spread_in_decades": 0.9}, {"celsius": 700, "log10_per_second": {"r²SCAN+rVV10": 11.0, "HSE06-D3(BJ)": 10.9, "rev-vdW-DF2": 11.6, "RPBE": null}, "spread_in_decades": 0.7}]}, {"of": "Backwards from the path's end over the saddle. The molecule can desorb instead, so this doesn't rank gases by how readily they react.", "rates": [{"celsius": 400, "log10_per_second": {"r²SCAN+rVV10": 10.2, "HSE06-D3(BJ)": 9.5, "rev-vdW-DF2": 10.6, "RPBE": null}, "spread_in_decades": 1.1}, {"celsius": 550, "log10_per_second": {"r²SCAN+rVV10": 10.6, "HSE06-D3(BJ)": 10.1, "rev-vdW-DF2": 11.0, "RPBE": null}, "spread_in_decades": 0.9}, {"celsius": 700, "log10_per_second": {"r²SCAN+rVV10": 10.9, "HSE06-D3(BJ)": 10.5, "rev-vdW-DF2": 11.2, "RPBE": null}, "spread_in_decades": 0.7}]}]}, "notes": ["In the potential, 7 of the 20 paths that were found reached the product with no saddle."], "states": {"about": "All of these are r²SCAN+rVV10's, unless a key names another method. An atom's number is its place in the cell, and a bonded neighbour is any atom within about 1.3 times the sum of the covalent radii, which at a saddle can be a mere contact. Energies count from the surface before the step, with any arriving gas far away. An imaginary wavenumber is from DFT's curvature along a direction that the optimiser's model gave, so its size is a lower limit. Stiff vibrations are the harmonic ones above 1300 cm⁻¹, of the atoms around the reacting bonds alone. Atoms' moments are Hirshfeld's. A slab's gap and edges are those of the whole thin slab at its k-points, surface states and underside included, so they aren't the material's own. Those points omit Γ, so they can overstate even the slab's gap, and serve only to compare states. Where a molecule has no bound empty level, its LUMO is a state of its box. The dipole is the whole cell's, and is positive where its positive end is on top.", "in_order": [{"state": "the surface before the step", "is": "a minimum", "lengths_Å": {"N6–H125": 1.02}, "stiff_vibrations_per_cm": [3434], "bonded_neighbours_Å": {"N6": "H125 1.02, In17 2.16, In16 2.17, In20 2.17", "H125": "N6 1.02"}, "bader_charges_e": {"N6": -1.41, "H125": 0.34}, "gap_eV": {"r²SCAN+rVV10": 1.37, "HSE06-D3(BJ)": 1.98}, "band_edges_from_the_vacuum_eV": {"r²SCAN+rVV10": {"highest_filled": -4.44, "lowest_empty": -3.08}, "HSE06-D3(BJ)": {"highest_filled": -4.82, "lowest_empty": -2.84}}, "dipole_e_Å": 0.2}, {"state": "the arriving gas", "is": "a molecule of NH₂", "stiff_vibrations_per_cm": [1534, 3362, 3455], "bonded_neighbours_Å": {"N127": "H129 1.03, H128 1.03"}, "bader_charges_e": {"N127": -0.67}, "moments_muB": {"molecule": 1.0, "N127": 0.9}, "homo_lumo_gap_eV": {"r²SCAN+rVV10": 3.94, "HSE06-D3(BJ)": 5.17}}, {"state": "the adsorbed complex", "is": "a minimum off the path, the lowest that was found with the gas whole, which may lie at another site", "energy_eV": -0.68, "lengths_Å": {"N127–In16": 2.37, "N127–N1": 2.56}, "stiff_vibrations_per_cm": [1545, 3423, 3436, 3512], "bonded_neighbours_Å": {"N1": "In13 2.08, In23 2.08, In16 2.10", "In16": "N1 2.10, N4 2.16, N6 2.16, N28 2.25, N127 2.37", "N127": "H128 1.02, H129 1.02, In16 2.37"}, "bader_charges_e": {"N1": -1.37, "In16": 1.68, "N127": -0.99, "sum over the atoms from the gas": -0.34}, "moments_muB": {"cell": 1.0, "N127": 0.48, "N1": 0.39}, "gap_eV": {"r²SCAN+rVV10": 1.33, "HSE06-D3(BJ)": 1.95}, "dipole_e_Å": 0.15, "other_bonds_since_the_reactants": "In16–N127 formed"}, {"state": "the path's start", "is": "a minimum", "energy_eV": -0.46, "lengths_Å": {"N127–H125": 2.53, "N6–H125": 1.02}}, {"state": "the saddle", "is": "a saddle", "energy_eV": -0.09, "lengths_Å": {"N127–H125": 1.27, "N6–H125": 1.24}, "angles_deg": {"N6–H125–N127": 161}, "imaginary_wavenumber_per_cm": 1470, "stiff_vibrations_per_cm": [1356, 1568, 3332, 3466], "bonded_neighbours_Å": {"N6": "H125 1.24, In17 2.15, In16 2.16, In20 2.16", "H125": "N6 1.24, N127 1.27", "N127": "H128 1.02, H129 1.03, H125 1.27"}, "bader_charges_e": {"N6": -1.34, "H125": 0.42, "N127": -0.93}, "moments_muB": {"cell": 1.0, "N127": 0.47, "N6": 0.35}, "gap_eV": {"r²SCAN+rVV10": 0.55, "HSE06-D3(BJ)": 1.28}, "dipole_e_Å": 0.08}, {"state": "the path's end", "is": "a minimum", "energy_eV": -0.56, "lengths_Å": {"N127–H125": 1.02, "N6–H125": 2.69}, "stiff_vibrations_per_cm": [1648, 1680, 3290, 3497, 3570], "bonded_neighbours_Å": {"N6": "In17 2.14, In16 2.14, In20 2.15", "H125": "N127 1.02", "N127": "H128 1.01, H125 1.02, H129 1.03"}, "bader_charges_e": {"N6": -1.17, "H125": 0.35, "N127": -1.12}, "moments_muB": {"cell": 1.0, "N6": 0.76}, "gap_eV": {"r²SCAN+rVV10": 0.65, "HSE06-D3(BJ)": 1.46}, "dipole_e_Å": 0.14}, {"state": "the surface after the step", "is": "a minimum", "bonded_neighbours_Å": {"N6": "In17 2.13, In20 2.14, In16 2.14"}, "bader_charges_e": {"N6": -1.16}, "moments_muB": {"cell": 1.0, "N6": 0.77}, "gap_eV": {"r²SCAN+rVV10": 0.72, "HSE06-D3(BJ)": 1.53}, "band_edges_from_the_vacuum_eV": {"r²SCAN+rVV10": {"highest_filled": -4.56, "lowest_empty": -3.83}, "HSE06-D3(BJ)": {"highest_filled": -4.91, "lowest_empty": -3.39}}, "dipole_e_Å": 0.11}, {"state": "the leaving gas", "is": "a molecule of NH₃", "lengths_Å": {"N127–H125": 1.01}, "stiff_vibrations_per_cm": [1668, 1671, 3473, 3593, 3593], "bonded_neighbours_Å": {"H125": "N127 1.01", "N127": "H125 1.01, H129 1.01, H128 1.01"}, "bader_charges_e": {"H125": 0.35, "N127": -1.05}, "homo_lumo_gap_eV": {"r²SCAN+rVV10": 6.23, "HSE06-D3(BJ)": 6.76}}]}, "structures": {"about": "Positions in Å of the reacting groups and the atoms that hold them, with the vacuum along +z. The slab is periodic in its plane, so two bonded atoms may be printed a cell apart. The minima and saddles are r²SCAN+rVV10's.", "the path's start": "N6 4.09 3.54 17.65; In16 5.07 1.70 17.05; In17 2.04 3.54 16.99; In20 5.07 5.37 17.02; H125 4.03 3.57 18.68; N127 3.14 5.42 20.14; H128 3.64 5.56 21.02; H129 3.54 6.15 19.50", "the saddle": "N6 4.09 3.55 17.59; In16 5.07 1.70 17.08; In17 2.03 3.54 16.97; In20 5.08 5.38 16.99; H125 3.85 3.74 18.79; N127 3.73 4.31 19.91; H128 4.60 4.08 20.40; H129 3.82 5.30 19.67", "the path's end": "N6 4.10 3.54 17.45; In16 5.08 1.67 17.05; In17 2.02 3.55 16.99; In20 5.09 5.40 17.03; H125 3.45 4.44 19.90; N127 2.99 5.32 20.11; H128 3.18 5.51 21.09; H129 3.46 6.03 19.55"}, "notes_on_the_results": {"doubts": ["In the adsorbed complex, from which the barrier counts, the gas is bonded to In16 and not to the reacting site. It binds there by 0.68 eV in r²SCAN+rVV10, so much of that value may be its release, and not the reaction's own barrier."]}, "run_times": ["relaxations with the learned potential PET-MAD and D3(BJ) (126 atoms): 24 s on 8 vCPUs (Intel Xeon).", "search for the step's paths with the learned potential PET-MAD and D3(BJ) (129 atoms): 817 s on 16 vCPUs (Intel Xeon).", "r²SCAN+rVV10 relaxation in our DFT code, with the learned potential PET-MAD choosing the steps, 5 runs (125 to 129 atoms): 94 to 1,576 s each on 16 vCPUs (AMD EPYC, Intel Xeon).", "r²SCAN+rVV10 single point in our DFT code, with a search for lower electronic states, 8 runs (125 to 129 atoms): 209 to 544 s each on 16 vCPUs (AMD EPYC, AMD EPYC 9755, Intel Xeon, Intel Xeon 6975P-C).", "r²SCAN+rVV10 relaxation of a molecule in our DFT code, with the learned potential PET-MAD choosing the steps, 2 runs (3 to 4 atoms): 46 to 79 s each on 8 vCPUs (Intel Xeon).", "r²SCAN+rVV10 single point of a molecule in our DFT code, with a search for lower electronic states, 2 runs (3 to 4 atoms): 17 to 37 s each on 8 vCPUs (AMD EPYC, Intel Xeon).", "r²SCAN+rVV10 search for saddles and their ends in our DFT code, with the learned potential PET-MAD choosing the steps (129 atoms): 12,559 s on 16 vCPUs (Intel Xeon).", "rev-vdW-DF2 single point of a molecule in our DFT code, with a search for lower electronic states, 2 runs (3 to 4 atoms): 15 to 17 s each on 8 vCPUs (AMD EPYC, Intel Xeon).", "RPBE single point of a molecule in our DFT code, with a search for lower electronic states, 2 runs (3 to 4 atoms): 9 to 31 s each on 8 vCPUs (Intel Xeon).", "HSE06-D3(BJ) single point of a molecule in our DFT code, with a search for lower electronic states, 2 runs (3 to 4 atoms): 17 to 20 s each on 8 vCPUs (Intel Xeon).", "rev-vdW-DF2 single point in our DFT code, with a search for lower electronic states (126 atoms): 90 s on 16 vCPUs (AMD EPYC).", "RPBE single point in our DFT code, with a search for lower electronic states (126 atoms): 94 s on 16 vCPUs (AMD EPYC).", "HSE06-D3(BJ) single point in our DFT code, with a search for lower electronic states (126 atoms): 34 s on one H100.", "rev-vdW-DF2 single points on 4 structures in our DFT code, with a search for lower electronic states (129 atoms): 834 s on 16 vCPUs (AMD EPYC).", "RPBE single points on 4 structures in our DFT code, with a search for lower electronic states (129 atoms): 1,407 s on 16 vCPUs (Intel Xeon).", "HSE06-D3(BJ) single points on 4 structures in our DFT code, with a search for lower electronic states (129 atoms): 112 s on one H100.", "r²SCAN+rVV10 force constants by finite differences in our DFT code, 5 runs (125 to 129 atoms): 1,072 to 3,720 s each on 16 vCPUs (Intel Xeon, Intel Xeon 6975P-C).", "r²SCAN+rVV10 force constants by finite differences in our DFT code, 2 runs (3 to 4 atoms): 76 to 87 s each on 8 vCPUs (AMD EPYC, Intel Xeon)."]}